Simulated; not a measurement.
{"formula": "Y3GaSe6", "space_group": "Cmc2_1", "property": "Bader charges", "method": {"name": "r²SCAN+rVV10, with Bader's analysis of the density", "program": "our DFT code", "known_error": "In our tests on over 100 crystals, our DFT code's and VASP's mean charges of an element differed by 0.01 e in the median, and by about 0.3 e at most, in perchlorates, where our DFT code's match a calculation with all the electrons."}, "notes": ["Sites are numbered by element in the order of the structure's list, and are given only where an element's atoms differ by 0.05 e or more.", "A Bader charge is not an oxidation state: in a salt it's usually smaller, and in an alloy it also counts how the atoms share the space.", "Our own script averages the atoms' charges, and gives any maximum of the density on a bond between two like atoms of a non-metal or metalloid to those atoms.", "The remaining notes are on the crystal's structure and ground state.", "The gap in r²SCAN+rVV10 is typically 20 to 30% too narrow, by our tests."], "values": {"mean_charges_e": {"Y": 1.97, "Ga": 1.08, "Se": -1.17}, "charges_of_unlike_sites_e": {"Se1": -1.08, "Se2": -1.16, "Se3": -1.28, "Se4": -1.1}, "mean_basin_volumes_Å3": {"Y": 15.4, "Ga": 14.8, "Se": 32.8}}, "structure": {"cell": {"a": 11.151, "b": 13.799, "c": 6.703}, "sites": [["Y", "4a", 0, 0.0963, 0], ["Y", "8b", 0.1834, 0.4019, 0.1003], ["Ga", "4a", 0, 0.2974, 0.6357], ["Se", "4a", 0, 0.2811, 0.281], ["Se", "4a", 0, 0.4597, 0.7826], ["Se", "8b", 0.1632, 0.0351, 0.2984], ["Se", "8b", 0.1677, 0.2321, 0.8171]], "relaxed_in": "r²SCAN+rVV10", "starting_structure": "a calculated one from the Alexandria database"}, "ground_state": {"method": "r²SCAN+rVV10", "program": "our DFT code", "energy_above_hull_meV_per_atom": 10, "magnetic_order": "none"}, "run_times": {"this_property": ["Our DFT code, r²SCAN+rVV10 single point with Bader charges (20 atoms, 90 k-points): 29 s on 16 vCPUs (AMD EPYC)."]}}